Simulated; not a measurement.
{"formula": "OsO(PO4)", "space_group": "C2/c", "property": "altermagnetism and spin splitting", "method": {"name": "r²SCAN", "program": "dft", "known_error": "Its classing of a given order agreed with a second analysis for all 137 antiferromagnets in our tests, so it is as sure as the calculated order and structure."}, "notes": ["The values leave out spin–orbit coupling.", "The remaining notes are on the crystal's structure and ground state.", "With spin–orbit coupling a gap in r²SCAN is usually too narrow, so it needn't be nearer the real one than the gap without.", "The magnetic orders were compared without spin–orbit coupling, which is strong on Os, and can change which is lowest.", "r²SCAN can choose the wrong magnetic order, or give one to a crystal that really has none."], "caution": "The crystal's structure or ground state is in some doubt; see the notes after the results.", "values": {"is_altermagnet": false, "largest_spin_moment_within_a_sphere_μB": 0.99, "best_other_order_less_best_altermagnet_meV_per_magnetic_atom": -32}, "structure": {"cell": {"a": 6.697, "b": 8.058, "c": 7.122, "beta": 116.26}, "sites": [["Os", "4a", 0, 0, 0], ["P", "4e", 0, 0.329, 0.25], ["O", "4e", 0, 0.9328, 0.25], ["O", "8f", 0.0912, 0.2228, 0.1254], ["O", "8f", 0.1851, 0.4411, 0.4032]], "relaxed_in": "r²SCAN", "starting_structure": "a calculated one from the Open Quantum Materials Database"}, "ground_state": {"method": "r²SCAN", "program": "dft", "energy_above_hull_meV_per_atom": 0, "magnetic_order": "antiferromagnetic"}, "notes_on_the_results": {"notes": ["In the calculated order, spins are opposed in all of the Os–Os pairs at 3.56 Å. The real crystal's pattern can be another.", "It isn't an altermagnet, since a translation takes one spin's atoms to the other's, which makes the two spins' bands the same at every k-point. Of the orders that were searched, the best altermagnet lies 32 meV per Os higher. That compares the best order of each sort on the structure and k-points of the search's rougher runs, and so leaves out what each gains by relaxing.", "The remaining notes are on the crystal's structure and ground state.", "Without a U, the gap in r²SCAN of a compound with moments on an open d shell can be several times too narrow."]}}